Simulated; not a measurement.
{"formula": "Sr2ScGaS5", "space_group": "Cmc2_1", "property": "band gap", "method": {"name": "HSE06, without phonons or spin–orbit coupling, but for the values that name the coupling", "program": "dft", "known_error": "In our tests on 150 semiconductors to which it gave 1 to 4 eV, HSE06 missed the measured gap by 0.3 eV on average, and was up to about 1 eV too narrow in ionic ones."}, "notes": ["Coordinates of k are in the reciprocal axes of the conventional cell."], "structure": {"cell": {"a": 3.861, "b": 17.436, "c": 12.265}, "sites": [["Sr", "4a", 0, 0.1177, 0], ["Sr", "4a", 0, 0.1299, 0.3634], ["Sc", "4a", 0, 0.2101, 0.6566], ["Ga", "4a", 0, 0.4404, 0.2476], ["S", "4a", 0, 0.0502, 0.6421], ["S", "4a", 0, 0.2919, 0.0191], ["S", "4a", 0, 0.3131, 0.3046], ["S", "4a", 0, 0.3509, 0.678], ["S", "4a", 0, 0.4989, 0.9062]], "relaxed_in": "r²SCAN", "starting_structure": "a calculated one from the Alexandria database"}, "values": {"band_gap_eV": 2.93, "gap_type": "indirect", "valence_top_at": "Γ", "conduction_bottom_at": "zone-boundary point k = (0, 1, 0)", "least_direct_gap_eV": 3.06, "least_direct_gap_at": "Γ", "band_gap_with_spin_orbit_eV": 2.91}, "ground_state": {"method": "r²SCAN", "program": "dft", "energy_above_hull_meV_per_atom": 13, "band_gap_eV": 2.28, "magnetic_order": "none"}, "notes_on_the_results": {"notes": ["The gap with spin–orbit coupling is HSE06's, less the 0.02 eV that the coupling takes from the gap in r²SCAN on this structure."]}, "run_times": {"this_property": ["HSE06 single point with band energies (18 atoms, 24 k-points, bands at 2 k-points): 40 s on 16 vCPUs (AMD EPYC).", "r²SCAN+SOC single point with band energies (18 atoms, 24 k-points, with a search for the band edges over many further k-points): 1.8 min on 16 vCPUs (AMD EPYC).", "Together these used 39 vCPU-minutes.", "Of these, the runs added for a study of the band edges with spin–orbit coupling (methods run: r²SCAN+SOC) used 29 vCPU-minutes.", "A calculation may also rest on runs that weren't added for it."]}}